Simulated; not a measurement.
{"formula": "NaGdO2", "space_group": "I4_1/amd", "property": "surface energy and band edges", "of": {"face": "(0 0 1)", "termination": "O, with NaGd at 0.29 Å beneath it as cut"}, "method": {"name": "r²SCAN on a slab, with HSE06 for the band edges that are marked so", "program": "dft", "known_error": "Magnets with a gap are untested, and on ten faces of other crystals ionisation energies were on average 0.8 eV too low in r²SCAN and 0.4 eV off in HSE06, and up to 1.7 and 1.1 too low."}, "notes": ["The slab was started in the crystal's magnetic order, and no other was tried at the face.", "The band edges are the crystal's own, and leave out the face's states in the gap.", "The moments are sizes, for each element's outermost atoms, however deep those lie. Each is within a sphere whose radius is about 0.4 of its atom's shortest bond, so a change in that bond at the face changes the value by that alone.", "The cut breaks 9.2 Gd–O (2.32 Å) and 9.2 Na–O (2.91 Å) bonds per nm², for the two new faces together.", "The slab's atoms weren't shaken in DFT, so any distortion that orders the orbitals at the face may have been missed. In our tests with a U on six faces whose ions have a choice of orbitals, shaking lowered two surface energies, by 12 and 23%.", "The slab is bare and stoichiometric. A learned potential (PET-OMat, with Tb for Gd) chose its cut and starting positions, from which r²SCAN relaxed it, with its middle held. A reconstruction may have been missed.", "The remaining notes are on the crystal's structure and ground state.", "The gap in r²SCAN is typically 20 to 30% too narrow, by our tests.", "r²SCAN can choose the wrong magnetic order, or give one to a crystal that really has none."], "caution": "Some of these results are doubtful; see the notes after them.", "structure": {"origin_choice": 2, "cell": {"a": 4.652, "c": 10.472}, "sites": [["Na", "4a", 0, 0.75, 0.125], ["Gd", "4b", 0, 0.25, 0.375], ["O", "8e", 0, 0.25, 0.153]], "relaxed_in": "r²SCAN", "starting_structure": "a measured one from the Crystallography Open Database", "slab": {"atoms": 32, "thickness_A": 20.9, "surface_cell": {"a": 4.65, "b": 4.65, "gamma": 90.0}}}, "values": {"surface_energy_J_per_m2": 0.79, "ionisation_energy_eV": 4.55, "electron_affinity_eV": 0.15, "ionisation_energy_hse06_eV": 5.27, "electron_affinity_hse06_eV": -0.14, "gap_at_face_eV": 3.0, "filled_surface_states_above_valence_top_eV": 0.56, "empty_surface_states_below_conduction_bottom_eV": 0.85, "tensile_surface_stress_averaged_over_directions_N_per_m": 1.8, "outer_atoms_move_out_from_slab_middle_A": {"O": -0.15}, "moment_within_spheres_of_topmost_atoms_μB": {"Gd": 6.82}, "their_moment_within_spheres_in_the_crystal_μB": {"Gd": 6.86}}, "ground_state": {"method": "r²SCAN", "program": "dft", "energy_above_hull_meV_per_atom": 0, "magnetic_order": "antiferromagnetic"}, "notes_on_the_results": {"notes": ["The lowest of the face's empty states lies only 1.00 eV under the vacuum level, and so may reach well outside the face."]}, "run_times": {"this_property": ["The learned potential PET-OMat, first guess at the structure, which DFT may not use (8 atoms): 7 s on 4 vCPUs (Intel Xeon).", "The learned potential PET-OMat, screening and relaxations of candidate slabs, 3 runs (at most 96 atoms): from 28 s (1 face) to 3.8 min (12 faces) on 16 vCPUs, summing to 4.9 min.", "r²SCAN relaxation in a fixed cell (40 atoms, 8 k-points, spin-polarised, cell with vacuum, 6 steps): 5 s on one H100 GPU.", "r²SCAN relaxation in a fixed cell (24 atoms, 16 k-points, spin-polarised, cell with vacuum, 7 steps): 74 s on 4 vCPUs (Intel Xeon 6975P-C).", "r²SCAN single point, 5 runs (spin-polarised): from 8 s (8 atoms, 5×5×5 k-mesh) to 3.5 min (24 atoms, 25 k-points, cell with vacuum) on 4 vCPUs, summing to 6.0 min.", "r²SCAN relaxation in a fixed cell, 4 runs (spin-polarised, cell with vacuum): from 35 s (24 atoms, 16 k-points, 5 steps) to 74 s (40 atoms, 16 k-points, 6 steps) on 16 vCPUs (AMD EPYC), summing to 3.8 min.", "r²SCAN single point, 4 runs (spin-polarised, cell with vacuum): from 27 s (32 atoms, 25 k-points) to 61 s (64 atoms, 10 k-points) on 16 vCPUs (AMD EPYC), summing to 2.8 min.", "r²SCAN single point, 3 runs (spin-polarised, cell with vacuum): from 24 s (24 atoms, 9 k-points) to 74 s (40 atoms, 6 k-points) on 4 vCPUs (AMD EPYC), summing to 2.3 min.", "r²SCAN single point with band energies, 3 runs (spin-polarised, cell with vacuum): from 55 s (32 atoms, 25 k-points, bands at 28 k-points) to 2.3 min (64 atoms, 10 k-points, bands at 18 k-points) on 16 vCPUs (AMD EPYC), summing to 5.1 min.", "r²SCAN single point with band energies (8 atoms, 75 k-points, bands at 1 k-point, spin-polarised): 9 s on 4 vCPUs (AMD EPYC).", "HSE06 single point with band energies (8 atoms, 75 k-points, bands at 5 k-points, spin-polarised): 22 s on 16 vCPUs (AMD EPYC).", "HSE06 single point, 3 runs (spin-polarised, cell with vacuum): from 53 s (24 atoms, 9 k-points) to 3.5 min (40 atoms, 6 k-points) on 16 vCPUs (AMD EPYC), summing to 5.4 min.", "Together these used 6.6 vCPU-hours and 5 s of an H100.", "These runs were for 3 cuts of its faces together."]}}